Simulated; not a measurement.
{"formula": "YB4", "space_group": "P4/mbm", "property": "lattice thermal conductivity", "of": {"temperature_K": 600}, "method": {"name": "the phonons' Boltzmann equation with three-phonon, four-phonon and isotope scattering but none by electrons, and wave-like tunnelling between branches, on forces from r²SCAN", "program": "The DFT code, phono3py 4.13 and FourPhonon 1.3, with our own scripts for the force constants", "known_error": "In our test on six metals, against the lattice's part in published calculations that have the electrons' scattering, three came within 15% and three were about 2 to 4 times too high, and four carbides and nitrides that we checked for their high values were 4 to 9 times too high."}, "notes": ["The conductivity is a mean over directions, for the perfect lattice as it is at 0 K, whether or not that survives to this temperature.", "The force constants were fitted to the forces in 64 randomly displaced supercells, without the long-range forces of Born charges, which need a gap.", "In r²SCAN the crystal has no gap, or one of under 0.1 eV. Heat that electrons carry, which is most of a good metal's, is left out, and so is their scattering of phonons. In our test, InAs, InSb and black phosphorus, whose calculated gaps are under 0.1 eV, came within 13% of their measured conductivities. Cu, TiC and θ-TaN came within 15% of the lattice's part in published calculations that have that scattering, but W was 4 times as high. Al was about 2 to 3.5 times as high as published even without it.", "The strongest bonds set the cubic forces' share, which says little of a loosely held atom.", "The carriers' medians are weighted by the heat that each mode carries, and that of the free path needn't be the product of the other two. These medians follow whichever modes still carry the heat, so more scattering can raise them.", "Branches are counted from the lowest at each wavevector.", "The phonons' mesh has 275 wavevectors, and a listed mode's share of the heat is that of all its equivalent wavevectors together. The modes nearest Γ also stand for the longer waves that the mesh misses, so their shares, and those of the lowest frequencies, depend on the mesh.", "Tunnelling between branches is in the conductivity, and is left out of the shares of the heat and of the medians. Tunnelling isn't calculated again for any figure in grains, with one isotope or without four-phonon scattering.", "The grains' walls are taken to scatter every phonon.", "The heat capacity and the diffusivity too are the vibrations' alone.", "The supercells' electrons are smeared by 0.2 eV, which weakens any anomaly that comes from the Fermi surface.", "Wavevectors q are in the reciprocal axes of the conventional cell."], "values": {"conductivity_W_per_m_K": 17, "conductivity_by_axis_W_per_m_K": {"a": 17, "b": 17, "c": 18}, "isotopically_pure_conductivity_W_per_m_K": 18, "conductivity_in_100_nm_grains_W_per_m_K": 9.4, "lattice_thermal_diffusivity_mm2_per_s": 5.1, "isochoric_heat_capacity_MJ_per_m3_K": 3.43, "heat_carriers": {"median_free_path_nm": 100, "median_speed_km_per_s": 4.9, "median_lifetime_ps": 24, "percent_of_heat_capacity_that_carries_half_the_heat": 0.5}, "frequency_below_which_heat_is_carried_cm-1": {"50%": 97, "90%": 478}, "percent_of_heat_by_frequency_cm-1": {"0 to 100": 53, "100 to 200": 24, "200 to 300": 1, "300 to 400": 8, "400 to 500": 6, "500 to 600": 5, "over 600": 5}, "percent_of_heat_by_branch": {"1": 20, "2": 30, "3": 24, "4": 1, "5": 0, "6": 0, "7 to 60": 24}, "modes_that_carry_the_most_heat": [{"branch": 2, "at": "q = (1/5, 0, 1/11)", "equivalent_wavevectors": 8, "frequency_cm-1": 77, "speed_km_per_s": 5.7, "lifetime_ps": 49, "percent_of_heat": 8.8}, {"branch": 3, "at": "q = (1/5, 0, 0)", "equivalent_wavevectors": 4, "frequency_cm-1": 88, "speed_km_per_s": 7.6, "lifetime_ps": 35, "percent_of_heat": 7.2}, {"branch": 3, "at": "q = (0, 0, 1/11)", "equivalent_wavevectors": 2, "frequency_cm-1": 72, "speed_km_per_s": 8.3, "lifetime_ps": 70, "percent_of_heat": 6.3}, {"branch": 3, "at": "q = (1/5, 0, 1/11)", "equivalent_wavevectors": 8, "frequency_cm-1": 98, "speed_km_per_s": 6.2, "lifetime_ps": 23, "percent_of_heat": 4.9}, {"branch": 2, "at": "q = (1/5, 0, 0)", "equivalent_wavevectors": 4, "frequency_cm-1": 52, "speed_km_per_s": 5.2, "lifetime_ps": 49, "percent_of_heat": 4.7}, {"branch": 1, "at": "q = (1/5, 0, 1/11)", "equivalent_wavevectors": 8, "frequency_cm-1": 63, "speed_km_per_s": 4.8, "lifetime_ps": 34, "percent_of_heat": 4.2}, {"branch": 1, "at": "q = (1/5, 1/5, 1/11)", "equivalent_wavevectors": 8, "frequency_cm-1": 87, "speed_km_per_s": 5.0, "lifetime_ps": 30, "percent_of_heat": 3.7}, {"branch": 2, "at": "q = (1/5, 1/5, 1/11)", "equivalent_wavevectors": 8, "frequency_cm-1": 90, "speed_km_per_s": 4.9, "lifetime_ps": 25, "percent_of_heat": 3.0}], "heat_capacity_weighted_anharmonic_linewidth_percent_of_frequency": 1.1, "cubic_forces_at_classical_thermal_displacements_percent_of_harmonic": 18, "four_phonon_percent_of_heat_carrying_phonons_scattering": 7, "tunnelling_percent_of_conductivity": 4}, "structure": {"cell": {"a": 7.103, "c": 4.018}, "sites": [["Y", "4g", 0.182, 0.682, 0], ["B", "4e", 0, 0, 0.2032], ["B", "4h", 0.4127, 0.9127, 0.5], ["B", "8j", 0.0385, 0.1757, 0.5]], "relaxed_in": "r²SCAN", "starting_structure": "a calculated one from the Materials Project"}, "ground_state": {"method": "r²SCAN", "program": "dft", "energy_above_hull_meV_per_atom": 0, "magnetic_order": "none"}, "notes_on_the_results": {"notes": ["The conductivity would be 7% higher without four-phonon scattering, and unchanged in the relaxation-time approximation.", "Our own correction for the longest sound waves, which phono3py's mesh samples poorly, gives 18% of the conductivity.", "A separate calculation of its harmonic spectrum, by frozen waves, found no imaginary mode at its own wavevectors."]}, "run_times": {"this_property": ["Drawing of randomly displaced supercells: 2 s on 4 vCPUs (AMD EPYC).", "r²SCAN single point, 68 runs: from 10 s (60 atoms, 3×3×3 k-mesh) to 2.5 min (100 atoms, 4×4×4 k-mesh) on 16 vCPUs, summing to 46 min.", "phono3py and FourPhonon, phonon Boltzmann transport with three-phonon scattering and randomly sampled four-phonon processes, after a fit of force constants to given forces (20 atoms, 275 three-phonon q-points): 2.5 min on 16 vCPUs (AMD EPYC).", "Together these used 13 vCPU-hours."]}}